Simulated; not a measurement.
{"formula": "MgRh6B5", "space_group": "C2/m", "property": "orbital make-up of the electronic states", "method": {"name": "r²SCAN, with Löwdin's projections of the states", "program": "our DFT code", "known_error": "In our tests on 61 crystals, our DFT code and VASP agreed within 0.05 eV on a centre and 1 point on a share nine times in ten, but another choice of orbitals often changes a share by 10 to 60% of itself, and typically moves a centre by 0.1 eV, or by 0.3 for an early metal's d and 0.7 for a metal's p."}, "notes": ["Our DFT code projects the states on free atoms' orbitals, made orthogonal by Löwdin's method, and our own script averages over energy, so counts and shares are approximate.", "A shell's centre is the mean energy of the middle 80% of its filled states, over all its element's atoms, and its marks are the means around their 10% and 90% points. Its count includes its share of the bonds, so a formally empty shell has one too.", "Energies are from the Fermi level, and states are counted down to −12 eV, or −17 for B 2p. A shell may have gaps between its marks, so its centre is a mean and needn't be a level. Weight in a distant band can pull a mark far out, and the centre too.", "Densities of states are of both spins, and are converged to about 5%, except beside narrow peaks and in dips. Those at the Fermi level are averaged over about 0.1 eV, so beside a steep edge they take in its tail.", "The rest of the states lies in shells that aren't named, such as most elements' outer s, or in no orbital, as between the atoms. Most metals' empty p shells aren't projected on, so their neighbours' counts and shares take in part of that weight."], "structure": {"cell": {"a": 6.366, "b": 8.542, "c": 5.793, "beta": 115.29}, "sites": [["Mg", "2a", 0, 0, 0], ["Rh", "4i", 0.3266, 0, 0.7364], ["Rh", "8j", 0.1449, 0.2873, 0.7487], ["B", "2d", 0, 0.5, 0.5], ["B", "4g", 0, 0.3013, 0], ["B", "4h", 0, 0.1045, 0.5]], "relaxed_in": "r²SCAN", "starting_structure": "a calculated one from the Alexandria database"}, "values": {"filled_shells": {"Rh 4d": {"electrons_per_atom": 8.2, "centre_eV": -3.35, "lower_mark_eV": -6.3, "upper_mark_eV": -1.1}, "B 2p": {"electrons_per_atom": 2.4, "centre_eV": -4.6, "lower_mark_eV": -6.9, "upper_mark_eV": -1.9}}, "states_at_the_fermi_level_per_eV_per_atom": 0.22, "mean_states_per_eV_per_atom_in_ranges_from_the_fermi_level": {"−1.5 to 0 eV": 0.55, "−0.3 to 0 eV": 0.27, "0 to 0.3 eV": 0.2, "0 to 1.5 eV": 0.25}, "shares_at_the_fermi_level_percent": {"Rh 4d": 71, "B 2p": 15, "the rest": 14}, "states_at_the_fermi_level_per_eV_per_atom_of_its_element": {"Rh 4d": 0.32, "B 2p": 0.083}}, "ground_state": {"method": "r²SCAN", "program": "our DFT code", "energy_above_hull_meV_per_atom": 73, "magnetic_order": "none"}, "notes_on_the_results": {"notes": ["Within 1.5 eV of the Fermi level the density of states, per eV and atom and averaged over about 0.1 eV, is highest (1.02) at the lower end of that range. Within 1.5 eV of the Fermi level it is lowest (0.18) at +0.55 eV."]}, "run_times": {"this_property": ["Our DFT code, r²SCAN single point with density of states (12 atoms, 448 k-points, 2,548-point k-mesh for the density of states): 52 s on 16 vCPUs (Intel Xeon)."]}}